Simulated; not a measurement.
{"formula": "Li3Eu2NbN4", "space_group": "C2/c", "property": "magnetic ground state among collinear orders", "method": {"name": "r²SCAN", "program": "dft", "known_error": "On compounds whose moments are Eu's in our tests, it told rightly whether a magnet has a net moment or is an antiferromagnet in 40 of 65, gave a net moment to 25 of the 51 antiferromagnets, and gave moments to all 6 that have no magnetic order. Its competing phases and elements may have used any of our builds. Put on one zero, their energies agreed within 0.13 meV per atom in nine of ten, but about one magnetic run in fifty ended in another state."}, "notes": ["The moments are spins alone, and a site's is that within a sphere whose radius is about 0.4 of its atom's shortest bond.", "A label such as N1 counts that element's sites, in the structure's order.", "r²SCAN can make the volume of a compound of divalent Eu 5% too small.", "r²SCAN puts europium's filled 4f states too high, so the real gap may be much wider than r²SCAN's."], "caution": "Some of these results are doubtful; see the notes after them.", "values": {"magnetic_order": "ferromagnetic", "kind_of_order_is_decided_in_this_method": true, "net_moment_μB_per_formula_unit": 14.0, "magnetisation_T": 1.19, "site_moments_μB": {"Eu": 6.69, "Nb": 0.04, "N1": -0.06, "N2": -0.05}, "list_of_orders": [{"order": "parallel spins", "energy_meV_per_magnetic_atom": 0}, {"order": "spins opposed in 1/4 of the Eu–Eu pairs at 3.61 Å, none at 3.94 Å, 1/4 at 4.02 Å, half at 5.33 Å and 1/4 of the bridged Eu–Eu pairs at 5.97 Å", "energy_meV_per_magnetic_atom": 7.7}, {"order": "spins opposed in none of the Eu–Eu pairs at 3.61 Å, all at 3.94 Å, none at 4.02 Å, none at 5.33 Å and all of the bridged Eu–Eu pairs at 5.97 Å", "energy_meV_per_magnetic_atom": 10.4}, {"order": "spins opposed in none of the Eu–Eu pairs at 3.61 Å, all at 3.94 Å, 2/3 at 4.02 Å, all at 5.33 Å and all of the bridged Eu–Eu pairs at 5.97 Å", "energy_meV_per_magnetic_atom": 15.0}]}, "structure": {"cell": {"a": 10.573, "b": 5.542, "c": 10.929, "beta": 120.7}, "sites": [["Li", "4e", 0, 0.1417, 0.25], ["Li", "8f", 0.2019, 0.22, 0.5712], ["Eu", "8f", 0.1387, 0.2753, 0.099], ["Nb", "4e", 0, 0.6599, 0.25], ["N", "8f", 0.1049, 0.1293, 0.6859], ["N", "8f", 0.1244, 0.4457, 0.4071]], "relaxed_in": "r²SCAN", "starting_structure": "a calculated one from the Open Quantum Materials Database"}, "ground_state": {"method": "r²SCAN", "program": "dft", "energy_above_hull_meV_per_atom": 55}, "notes_on_the_results": {"notes": ["By their coarse meshes of k-points, the list's energies can be several meV off.", "The crystal's relaxation moved far from the starting structure.", "The pairs that N bridges at over 140° are Eu–N–Eu at 5.33 Å (148°) and 5.97 Å (163°).", "This is the lowest state found from 11 collinear starts. The list's distances and energies, per Eu, are from rougher runs with fewer k-points, on the structure relaxed from parallel spins. With the full k-points, and relaxed only where that promised a gain, the best other state of short period (spins opposed in none of the Eu–Eu pairs at 3.61 Å, all at 3.94 Å, none at 4.02 Å, none at 5.33 Å and all of bridged Eu–Eu at 5.97 Å) lies 10.3 meV per Eu higher. An order that turns over less often, as with two layers up and two down, or unevenly, as with one spin in four, lies closer to parallel spins, at +7.7 meV per Eu in the rougher runs, but isn't counted as the best other state. The list leaves out further states, from +12.9 up."]}}